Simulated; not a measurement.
{"formula": "Fe4Ni5Pt2", "space_group": "C2/m", "property": "magnetocrystalline anisotropy and orbital moments", "method": {"name": "r²SCAN with spin–orbit coupling, in the projected form, by second variation, summed by tetrahedra, without the spins' canting", "program": "dft", "known_error": "On 20 ferromagnetic metals in our tests, given their measured structures and orders, it had the measured easy direction for 16 and the anisotropy constant within a factor of two for 10, but another order can reverse its sign. r²SCAN has no unique form for spins that can tilt. On 60 random magnets with small cells, in the DFT code but with smearing, older PAW data and coarser k-meshes, the spin–orbit part in its multicollinear form, which we trust less, differed from the projected form's by a median of 21%, and had the other sign for 6."}, "notes": ["The anisotropy is for 0 K, and includes the dipolar energy. We haven't tested the orbital moments against measurements.", "An element's sites are numbered as they come in the structure.", "The remaining notes are on the crystal's structure and ground state.", "r²SCAN puts the magnetic metals Cr, Fe and Co too low in energy beside many of their compounds, so one that has been made can seem unstable, most of all where that element is among its competing phases.", "r²SCAN can give a metal moments that are too large, or that the real one lacks, and can choose the wrong order."], "caution": "Some of these results are doubtful; see the notes after them.", "values": {"anisotropy_constant_MJ_per_m3": 0.13, "anisotropy_energy_meV_per_magnetic_atom": 0.012, "hard_axis": "[0.39 0 1]", "direction_is_clear_of_the_k_point_error": false, "spin_magnetisation_T": 1.43, "orbital_moments_μB": {"spins along [−0.27 0 1]": {"Fe1": 0.054, "Fe2": 0.043, "Ni1": 0.061, "Ni2": 0.043, "Ni3": 0.034, "Pt": 0.081}, "spins along b": {"Fe1": 0.075, "Fe2": 0.055, "Ni1": 0.023, "Ni2": 0.036, "Ni3": 0.053, "Pt": 0.086}}}, "structure": {"cell": {"a": 13.857, "b": 4.2, "c": 4.592, "beta": 94.99}, "sites": [["Fe", "4i", 0.1909, 0, 0.0805], ["Fe", "4i", 0.4587, 0, 0.7209], ["Ni", "2a", 0, 0, 0], ["Ni", "4i", 0.2877, 0, 0.6068], ["Ni", "4i", 0.3677, 0, 0.1312], ["Pt", "4i", 0.1013, 0, 0.5452]], "relaxed_in": "r²SCAN", "starting_structure": "a calculated one from the Alexandria database"}, "ground_state": {"method": "r²SCAN", "program": "dft", "energy_above_hull_meV_per_atom": 107, "magnetic_order": "ferromagnetic"}, "notes_on_the_results": {"notes": ["Spin–orbit coupling is added to the collinear state by second variation. In r²SCAN the spin moments within atomic spheres are Fe1 3.19, Fe2 3.07, Ni1 0.72, Ni2 0.79, Ni3 0.81, Pt 0.34 μB. The magnetic atoms are taken to be those of Fe1, Fe2, Ni1, Ni2 and Ni3.", "The easiest direction comes out as [−0.27 0 1]. Spins along b cost 0.012 meV per magnetic atom more, and along [0.39 0 1], the hardest, 0.476. The barrier between the first two is K = 0.13 MJ/m³, to within about 0.29 from the k-points and how they are summed. K is too near its error, so which direction is easier isn't settled.", "In meV per magnetic atom, the energy along b less that along [−0.27 0 1] is made of +0.061 from spin–orbit coupling in second variation with smearing, −0.054 from removing the smearing and +0.006 from the dipolar fields between the atoms (without a sample's shape). Half the change in each element's spin–orbit energy is Fe −0.091, Ni −0.005, Pt +0.119. That splits what two elements cause together equally between them, and would add up to the first part if second order were exact. Here the shares add up to +0.024, which is far from it, so they are at best a rough guide to which element causes the anisotropy.", "Orbital moments are means over a site's atoms, projected on orthogonalised (Löwdin) atomic orbitals, in second variation, and positive where parallel to the atom's spin.", "The anisotropy field 2|K|/M would be 0.228 T and the hardness 0.28, but no field, magnetic hardness or energy product is given as a value, since K's sign isn't settled.", "The elements' parts nearly cancel, so second variation may be far off a self-consistent result.", "The dipolar part is summed over the spin density of the run without spin–orbit coupling. It leaves out each atom's field on itself, taking an atom to be all the points that lie nearest to it. With touching spheres as the atoms, it would be +0.0055 meV per magnetic atom, in place of +0.0057.", "In its projected form, r²SCAN sees the spin density only along the direction that is being tested, so a tilt of the spins away from that direction has no exchange field. Symmetry lets the spins cant when they lie along some of these directions. The projected form leaves out the energy of that canting, which can exceed the whole anisotropy, and reverse its sign.", "The finest k-mesh has 7,776 points. The directions' energies are summed on it by tetrahedra, which have no smearing but converge more slowly with the k-mesh. The density, the spin and orbital moments and the elements' shares have a Gaussian smearing of 0.1 eV. The PAW data and the cutoff, of 627 eV, are the defaults of the DFT code."]}, "run_times": {"this_property": ["r²SCAN single point (11 atoms, 288 k-points, spin-polarised): 46 s on 8 vCPUs (Intel Xeon).", "NumPy and SciPy, dipolar sum over the spin density: 4 s on 8 vCPUs (Intel Xeon).", "r²SCAN single point with force-theorem magnetic anisotropy, continued from the converged state, 2 runs (11 atoms, 288 k-points, spin-polarised): 6.3 min (2,304-point k-mesh for the non-self-consistent bands) and 15 min (7,776-point k-mesh for the non-self-consistent bands) on 8 vCPUs (Intel Xeon).", "Together these used 3.0 vCPU-hours."]}}